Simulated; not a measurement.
{"formula": "RbCuInF6", "space_group": "Imma", "property": "magnetic ground state among collinear orders", "method": {"name": "r²SCAN+U (U = 3 eV on Cu)", "program": "dft", "known_error": "It can choose the wrong order, or give one to a crystal that really has none, and on three antiferromagnets of divalent Cu in our tests, r²SCAN with a U made the strongest coupling 1.3 to 1.9 times the measured one. Its competing phases and elements may have used any of our builds. Put on one zero, their energies agreed within 0.13 meV per atom in nine of ten, but about one magnetic run in fifty ended in another state."}, "notes": ["The moments are spins alone, and a site's is that within a sphere whose radius is about 0.4 of its atom's shortest bond.", "In our tests on five chlorides and bromides, the gap in r²SCAN with a U was up to 1.5 eV too narrow. We have tested no fluoride, whose gap may be several eV too narrow."], "caution": "Some of these results are doubtful; see the notes after them.", "structure": {"cell": {"a": 7.149, "b": 7.787, "c": 10.96}, "sites": [["Rb", "4e", 0, 0.25, 0.5633], ["Cu", "4c", 0.25, 0.25, 0.25], ["In", "4a", 0, 0, 0], ["F", "4e", 0, 0.25, 0.2993], ["F", "4e", 0, 0.25, 0.9259], ["F", "16j", 0.2157, 0.061, 0.1169]], "relaxed_in": "r²SCAN+U (U = 3 eV on Cu)", "starting_structure": "a calculated one from the Alexandria database"}, "values": {"magnetic_order": "antiferromagnetic", "kind_of_order_is_decided_in_this_method": true, "net_moment_μB_per_formula_unit": 0.0, "site_moments_μB": {"Cu": [0.81, -0.81]}, "list_of_orders": [{"order": "the ground state's order (spins opposed in all of the Cu–Cu pairs at 3.57 Å and all at 6.72 Å)", "energy_meV_per_magnetic_atom": -28}, {"order": "spins opposed in all of the Cu–Cu pairs at 3.57 Å and half at 6.72 Å", "energy_meV_per_magnetic_atom": -28}, {"order": "spins opposed in all of the Cu–Cu pairs at 3.57 Å and none at 6.72 Å", "energy_meV_per_magnetic_atom": -28}, {"order": "spins opposed in half of the Cu–Cu pairs at 3.57 Å and half at 6.72 Å", "energy_meV_per_magnetic_atom": -13.8}, {"order": "parallel spins", "energy_meV_per_magnetic_atom": 0}]}, "ground_state": {"method": "r²SCAN+U", "program": "dft", "energy_above_hull_meV_per_atom": 30}, "notes_on_the_results": {"notes": ["By their coarse meshes of k-points, the list's energies can be several meV off.", "Spins are opposed in all of the Cu–Cu pairs at 3.57 Å. The spins form alternating (101) layers, 3.0 Å apart. The pairs that F bridges at over 140° are Cu–F–Cu at 3.57 Å (146°), all opposed.", "This is the lowest state found from nine collinear starts. The list's distances and energies, per Cu, are from rougher runs with fewer k-points, on the structure relaxed from parallel spins. With the full k-points, and relaxed only where that promised a gain, this state lies 28 meV per Cu below parallel spins. Relaxing this order promised next to no gain, so its structure is the one to which the parallel start relaxed. The list leaves out further states, from −13.7 up.", "The electrons with a U may settle in several states, and this is the lowest that a search found in this cell."]}}